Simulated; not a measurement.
{"formula": "YCl3", "space_group": "C2/m", "property": "electric field gradients and quadrupole couplings", "method": {"name": "r²SCAN+rVV10", "program": "dft", "known_error": "In our tests on 74 crystals, 83 quadrupole couplings of various elements lay typically 10% from the measured ones, and within 25% four times in five, though small ones can be far off."}, "notes": ["The gradients are for atoms at rest. Vzz is the tensor's principal value of largest size. A coupling is the size of eQVzz/h, for the isotope's tabulated quadrupole moment Q (Stone, IAEA, INDC(NDS)-0833, 2021). A site's number counts its element's sites in the structure's order.", "The remaining notes are on the crystal's structure and ground state.", "A real form can lie above another if it is made at high pressure or temperature. DFT can also misrank two forms, as r²SCAN puts rutile above anatase, and hcp Co above bcc.", "The gap of a halide in r²SCAN+rVV10 is typically 25 to 35% too narrow, by our tests."], "values": {"sites": {"Y": {"Vzz_1e21_V_per_m2": 1.69, "asymmetry": 0.2}, "Cl1": {"Vzz_1e21_V_per_m2": -3.97, "asymmetry": 0.46, "Vzz_axis": "at 88° to its shortest bond (to Y)", "isotope": "35Cl", "quadrupole_coupling_size_MHz": 7.85, "highest_NQR_line_MHz": 4.06}, "Cl2": {"Vzz_1e21_V_per_m2": -3.89, "asymmetry": 0.48, "Vzz_axis": "at 88° to its shortest bond (to Y)", "isotope": "35Cl", "quadrupole_coupling_size_MHz": 7.68, "highest_NQR_line_MHz": 3.99}}}, "structure": {"cell": {"a": 6.855, "b": 11.826, "c": 6.332, "beta": 110.98}, "sites": [["Y", "4g", 0, 0.1663, 0], ["Cl", "4i", 0.22, 0, 0.2527], ["Cl", "8j", 0.2408, 0.178, 0.755]], "relaxed_in": "r²SCAN+rVV10", "starting_structure": "a measured one from the Crystallography Open Database"}, "ground_state": {"method": "r²SCAN+rVV10", "program": "dft", "energy_above_hull_meV_per_atom": 29, "magnetic_order": "none"}, "notes_on_the_results": {"notes": ["By Löwdin's projections, Cl1's p orbital along the axis of Vzz holds 1.86 electrons, and the two across it 1.79 each on average; Cl2's p orbital along the axis of Vzz holds 1.86 electrons, and the two across it 1.79 each on average. These counts move charge from anions to cations, so they compare only between sites with like neighbours, and to about 0.03 electron. In our tests an imbalance of under 0.2 electron followed the gradient poorly.", "The remaining notes are on the crystal's structure and ground state.", "The crystal lies 29 meV per atom above another structure of this formula, one from our own calculations in space group Cmcm."]}, "run_times": {"this_property": ["r²SCAN+rVV10 single point with electric field gradients (8 atoms, 180 k-points): 16 s on 4 vCPUs (AMD EPYC).", "r²SCAN+rVV10 single point (8 atoms, 180 k-points): 24 s on 4 vCPUs (AMD EPYC).", "Together these used 2.7 vCPU-minutes."]}}